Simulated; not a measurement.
{"formula": "Ni7GaGe2", "space_group": "I4/mmm", "property": "relaxed structure and formation energy", "method": {"name": "r²SCAN", "program": "dft", "known_error": "On alloys and other crystals with few anions or none in our tests, it missed measured formation enthalpies by 0.05 eV per atom and volumes by 1.5% on average. Its competing phases and elements may have used any of our builds. Put on one zero, their energies agreed within 0.13 meV per atom in nine of ten, but about one magnetic run in fifty ended in another state."}, "notes": ["A learned potential took the relaxation's first steps, and DFT finished it. No distortion of lower symmetry was looked for, except any that an order of spins or orbitals brings, so the crystal may be unstable against one.", "The hull is built from a list of measured and predicted phases of these elements, in the same method. Most of those were relaxed by a learned potential and then loosely by DFT, which in a few left the potential's cell as it was.", "In our tests the cohesive energies of 22 transition metals missed by 0.4 eV per atom on average, and a compound carries its elements' errors in proportion.", "The states at the Fermi level are averaged over about 0.1 eV.", "A label such as Ni1 counts that element's sites, in the structure's order.", "The formation energy is relative to ferromagnetic fcc Ni, α-Ga and diamond Ge.", "Our list of phases has no other structure of this formula, so none was compared."], "values": {"formation_energy_eV_per_atom": -0.19, "energy_above_hull_meV_per_atom": 90, "cohesive_energy_eV_per_atom": 4.51, "band_gap_eV": 0.0, "states_at_fermi_level_per_eV_per_atom": 0.41, "unenhanced_sommerfeld_coefficient_mJ_per_K2_per_mol_of_atoms": 0.96, "density_g_per_cm3": 8.45, "volume_Å3_per_atom": 12.29, "magnetic_order": "none", "dimensions_of_bonding": 3, "is_polar": false, "nearest_neighbours_Å": {"Ni–Ge": 2.32, "Ni–Ga": 2.48, "Ni–Ni": 2.48}, "neighbours": {"Ni1": "8 Ni at 2.48 Å and 4 Ga at 2.62 Å [cuboctahedron]", "Ni2": "4 Ge at 2.34 Å and 6 Ni (4 at 2.62 and 2 at 2.84 Å)", "Ni3": "2 Ge at 2.32 Å, 7 Ni (2 at 2.48, 4 at 2.62 and 1 at 2.84 Å) and 2 Ga at 2.48 Å", "Ga": "12 Ni (8 at 2.48 and 4 at 2.62 Å) [cuboctahedron]", "Ge": "8 Ni (4 at 2.32 and 4 at 2.34 Å) [cube]"}, "shortest_distances_of_other_pairs_Å": {"Ga–Ga": 3.7, "Ge–Ge": 3.7}, "lowest_mixture_of_other_formulas": [{"formula": "Ni4GaGe", "space_group": "Pmc2_1", "share_of_atoms": 0.6, "formation_energy_eV_per_atom": -0.304, "structure_is_by_analogy": true}, {"formula": "Ni3Ge", "space_group": "Pm-3m", "share_of_atoms": 0.4, "formation_energy_eV_per_atom": -0.244, "structure_is_from": "the Materials Project"}], "energy_above_that_mixture_meV_per_atom": 90}, "structure": {"cell": {"a": 3.701, "c": 17.95}, "sites": [["Ni", "2a", 0, 0, 0], ["Ni", "4d", 0, 0.5, 0.25], ["Ni", "8g", 0, 0.5, 0.0919], ["Ga", "2b", 0, 0, 0.5], ["Ge", "4e", 0, 0, 0.1702]], "relaxed_in": "r²SCAN", "before_relaxation": {"source": "a calculated one from the Alexandria database", "space_group": "I4/mmm", "cell": {"a": 3.741, "c": 18.204}, "sites": [["Ni", "2a", 0, 0, 0], ["Ni", "4d", 0, 0.5, 0.25], ["Ni", "8g", 0, 0.5, 0.0921], ["Ga", "2b", 0, 0, 0.5], ["Ge", "4e", 0, 0, 0.1703]]}}, "notes_on_the_results": {"notes": ["No lower state came from starting with parallel or opposed spins."]}, "run_times": {"relaxation_and_ground_state": ["The learned potential PET-OMat, first guess at the structure, which DFT may not use (10 atoms): 8 s on 4 vCPUs (AMD EPYC).", "r²SCAN single point, 8 runs: from 9 s (10 atoms, 392 k-points, light settings) to 35 s (10 atoms, 100 k-points, spin-polarised) on 4 vCPUs, summing to 2.6 min.", "r²SCAN single point, 2 runs (20 atoms, spin-polarised, light settings): 25 s (128 k-points) and 40 s (196 k-points) on 16 vCPUs (Intel Xeon).", "r²SCAN relaxation (10 atoms, 288 k-points, 6 steps): 19 s on 4 vCPUs (AMD EPYC).", "r²SCAN single point with band energies (10 atoms, 512 k-points, bands at 184 k-points): 12 s on 16 vCPUs (Intel Xeon).", "Together these used 33 vCPU-minutes."]}}